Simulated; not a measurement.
{"formula": "Nb12IrPt3", "space_group": "Pmmm", "property": "optical response and colour of a metal", "method": {"name": "r²SCAN", "program": "dft", "known_error": "In our tests on 21 metals, its reflectance near 633 nm missed the measured one by 4 percentage points in the median, but by 19 to 28 in copper, TiN and AuAl₂, and in an earlier test by 38 in VN."}, "notes": ["The spectrum is that of independent particles, without local fields or spin–orbit coupling. The free electrons' damping isn't calculated, but taken as 0.1 eV. The transitions between bands are smeared by 0.1 eV, and their lifetimes, which would smooth peaks and dips, are left out.", "A reflectance is a flat surface's at normal incidence, and the colour is that of its mirror reflection in daylight. They and ε are means over polarisations. The film is free-standing and has that mean ε, and the sunlight is AM1.5G. The sphere is far smaller than the wavelength, and a value for a range is a mean over photon energy. The dip is the lowest clear local minimum from 390 to 750 nm, and its place is only rough.", "The lowest plasmon is taken as the first energy at which ε₁ rises through zero with an ε₂ under 2, or under 5 if that zero is sharp. The strongest peak of energy loss can lie far higher. Over 8 eV ε₁ often grazes zero, so the plasmon can be many eV wide, and another zero could have counted. Its energy hasn't been tested against measurement."], "values": {"unscreened_plasma_energy_of_free_electrons_eV": 2.58, "least_unscreened_plasma_energy_over_polarisations_eV": 2.41, "polarisation_of_plasmon_and_onset": "none, as they are those of the mean ε", "lowest_plasmon_eV": 13.99, "interband_onset_eV": null, "reflectance_percent": {"450 nm": 68, "550 nm": 66, "633 nm": 66, "650 nm": 66}, "permittivity_at_633_nm": {"ε1": -5.9, "ε2": 37}, "dip_in_reflectance": {"wavelength_nm": 580, "reflectance_percent": 64}, "interband_ε2": {"0.5 eV": 124, "0.75 eV": 87, "1 eV": 61, "1.25 eV": 51, "1.5 eV": 47, "2 eV": 36, "3 eV": 18, "5 eV": 12}, "plasmonic_quality_−ε1/ε2_at_633_nm": 0.16, "colour_CIELAB": {"L*": 85, "a*": -2, "b*": -1, "C*": 2}, "sunlight_absorbed_by_an_opaque_piece_percent": 32, "daylight_through_a_10_nm_film_percent": 11, "width_of_hyperbolic_range_eV": 0.0, "absorption_of_a_small_sphere_in_water_um2_per_um3": {"400 to 700 nm": 9.4, "700 to 1350 nm": 2.9}, "mean_interband_ε2_from_800_to_2500_nm": 69}, "structure": {"cell": {"a": 5.168, "b": 5.163, "c": 10.329}, "sites": [["Nb", "2i", 0.2519, 0, 0], ["Nb", "2j", 0.2495, 0, 0.5], ["Nb", "2r", 0, 0.5, 0.1241], ["Nb", "2r", 0, 0.5, 0.3751], ["Nb", "4v", 0.5, 0.2512, 0.2479], ["Ir", "1f", 0.5, 0.5, 0], ["Pt", "1h", 0.5, 0.5, 0.5], ["Pt", "2q", 0, 0, 0.2506]], "relaxed_in": "r²SCAN", "starting_structure": "a guess, made by putting other elements into another crystal's structure, and relaxing or resizing it with learned potentials"}, "ground_state": {"method": "r²SCAN", "program": "dft", "energy_above_hull_meV_per_atom": 0, "magnetic_order": "none"}, "notes_on_the_results": {"notes": ["The free electrons' plasma energy is 2.58 eV (2.6 along a, 2.7 along b and 2.4 along c). The mean ε₁ first rises through zero at 1.34 eV, but with an ε₂ of 47 that is too damped to count as a plasmon. The lowest zero that is sharp, or has little loss, is the plasmon at 13.99 eV.", "Up to 8 eV, the mean ε₂ of the transitions between bands has a local peak of 14 at 4.6 eV. It is already over 1 at 0.3 eV, the lowest energy that is looked at, so no onset is given. A clear window, in which it stays under 1 just above the plasmon, is looked for only where the plasmon lies under 5 eV.", "Between 0.5 and 5 eV, a small sphere of it in water absorbs with its most prominent peak at 4.16 eV, where its cross-section for each volume is 40 μm² per μm³ and ε is −2.0 + 11i for the polarisation that absorbs most. The sphere's plasmon needs ε₁ near −3.5 and a small ε₂."]}, "run_times": {"this_property": ["r²SCAN single point with independent-particle optics (16 atoms, 216 k-points, 278 bands, k·p interpolation between the k-points): 4.7 min on 4 vCPUs (AMD EPYC)."]}}